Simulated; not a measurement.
{"subject": "Diffusion of one W adatom on Ru(0001) with Co in a quarter of its top layer", "series": ["Adatoms on Ru(0001) with Co in a quarter of its top layer, in which the adatom changes", "W adatoms on Ru(0001), with a solute in a quarter of its top layer, in which the solute changes"], "substrate": "The cell has Co₄Ru₆₀ and one adatom, in 10.76 × 10.76 Å at 60°, and is 21.9 Å high. It was cut from the hcp crystal (a = 2.691 Å in PBEsol, and r²SCAN+rVV10's c/a of 1.577), with close-packed rows along x, and its lowest 32 atoms are held. The added element's arrangement is a chosen model, p(2×2), and wasn't compared with others, such as mixed, clustered or misfitted ones. In PBEsol the slab's moments of over 0.3 μB are all parallel. The clean slab was relaxed in each semilocal method, also from one random shake, which found nothing lower by over 0.02 eV. No other reconstruction was tried, whatever the real face does.", "method": {"PBEsol": "Plane-wave PAW in the DFT code, with a cutoff of 420 eV (the middle of a smooth one), 3 × 3 k-points centred on Γ, Gaussian smearing of 0.15 eV extrapolated to zero, and a dipole correction. Spin is collinear, with a free moment. Each site and saddle is converged to 0.03 eV/Å on DFT's own forces, and each saddle's DFT curvature along its path is negative or nearly zero, unless a doubt says otherwise. Forces had an SCF tolerance of 1e-6 eV an atom, which is looser than the default. Each energy had the default, and the program's search for lower electronic states. In a magnetic slab that search keeps the order of the slab's moments.", "r²SCAN+rVV10": "Converged in the same way at its own lattice constant (+0.2%), with a cutoff of 510 eV. Its points began at PBEsol's, and it had no search of its own for other sites or paths.", "RPBE": "Converged in the same way at its own lattice constant (+1.6%), with a cutoff of 420 eV. Its points began at PBEsol's, and it had no search of its own for other sites or paths.", "search": "The learned potential PET-OMat-S v1.0.0, corrected to this case's 13 PBEsol points, proposed the structures. From 9 unlike places it found 4 sites and traced 3 paths between sites, and 5 exchanges with one surface atom, of which DFT followed the lowest if it came within about 0.6 eV of the hops. Every energy here is DFT's, but which sites a saddle joins, and the stability of each point in other directions, rest on that corrected potential. An exchange that DFT didn't follow can still end far below the adatom's lowest site.", "left_out": "The energies have no zero-point or thermal part, and no spin–orbit coupling. The cell is neutral, and the surface has no defects but those named."}, "known_errors": ["No measurement on a strained, capped, alloyed or partly covered metal was compared. Against 87 measured barriers on flat faces, mostly of metals, r²SCAN+rVV10's median error is 26% (0.08 eV), more often too high than too low, which misses our mark of 20%. Between cases that share an adatom or a substrate and differ by over 0.1 eV, it has the right order in 169 of 186 pairs, with a mean error of 47% of the mean difference. The measurements have errors too, and those of different laboratories sometimes differ severalfold. On the 67 that all three have, the median errors are 25% in r²SCAN+rVV10, 26% in PBEsol and 19% in RPBE.", "Against 26 measured adsorption energies of metal atoms, nearly all on metals, r²SCAN+rVV10's median error is 26% (0.53 eV; always guessing the measured median gives 15%), and it binds too strongly in 21. That misses our mark of 10%.", "A harder search from other starts, begun on another potential, was made for 24 random cases of this sort. It changed none of 31 barriers by over 0.03 eV, and 2 more had a value in only one of the searches. Rearranged structures are only met by chance, and it met one over 0.1 eV below the usual search's lowest in 1 of those cases. In one its lowest site was 1.6 eV (20%) higher.", "In 15 random cases on flat metals, two more layers with a finer k-mesh and more vacuum changed barriers by a mean of 0.01 eV (2% of their mean size) and at most 0.03 eV, and adsorption energies by a mean of 0.04 eV (1% or less of their mean size) and at most 0.14 eV. In 1 case the larger cell gave no barrier. In one more the two cells' lowest sites were unlike structures, 2.8 eV apart.", "In 11 random cases on flat metals, a wider cell changed barriers by a mean of 0.01 eV (3% of their mean size) and at most 0.07 eV, and adsorption energies by a mean of 0.04 eV (1% of their mean size) and at most 0.11 eV. In one more the two cells' lowest sites were unlike structures, 1.1 eV apart."], "meanings": "An adsorption energy is from the clean slab and the free atom, and is negative where the atom binds. A barrier for hopping is the highest saddle on the lowest route that was found from the adatom's lowest site to a copy of it, less that site's energy. A structure counts as rearranged, and not as a site, if an atom of the slab has left its place, or if the adatom lies over 2 Å below where it would touch the slab from above (by covalent radii).", "energies_eV": {"barrier for hopping, in the easiest direction": {"PBEsol": 0.72, "r²SCAN+rVV10": 0.809, "RPBE": 0.731}, "adsorption energy": {"PBEsol": -7.671, "r²SCAN+rVV10": -6.889, "RPBE": -6.354}}, "agreement_between_methods": ["The barrier for hopping spans 0.089 eV among these 3 methods, or 12% of their mean size.", "The adsorption energy spans 1.317 eV among these 3 methods, or 19% of their mean size.", "They agree on the sign of each energy that more than one of them gives."], "rates_per_second": {"about": "At 25, 100, 250 and 400 °C, for crossing one copy of that saddle from the site that its barrier counts from, by transition-state theory with no tunnelling or recrossing. Every method takes PBEsol's prefactors, which treat the adatom alone, on a held slab, as a quantum harmonic oscillator. The prefactors haven't been checked against measurements, and an error of 0.1 eV in a barrier changes a rate 49-fold at 25 °C and 5.6-fold at 400 °C.", "hopping, in the easiest direction": {"prefactor": "2.4e12, 2.4e12, 2.4e12, 2.4e12 (from vibrations of 3.0, 3.0 and 5.8 THz at the site, and 3.9 and 5.6 THz across the saddle)", "PBEsol": "1.6e0, 4.5e2, 2.8e5, 9.7e6", "r²SCAN+rVV10": "5.1e-2, 2.8e1, 3.8e4, 2.1e6", "RPBE": "1.1e0, 3.2e2, 2.2e5, 8.0e6", "fastest_over_slowest": "32, 16, 7.2, 4.6"}}, "routes_in_PBEsol": {"barrier for hopping, in the easiest direction": "Routes of this height span the whole plane. On the corrected potential one of them has 4 moves, of 1.8, 1.3, 1.3 and 1.8 Å, and advances by (-2.7, 4.7) Å."}, "sites_and_saddles_in_PBEsol": {"lowest site": {"place": "an hcp hollow (above an atom of the second layer)", "nearest_neighbours_A": "3 Ru at 2.33", "height_over_the_clean_slab's_outermost_atom_A": 1.71, "most_displaced_atom_of_the_slab": "Ru, by 0.14 Å", "adatom's_Bader_charge_e": 0.47, "adatom's_Hirshfeld_moment_muB_along_the_top_layer's": 0.02, "change_in_the_work_function_eV": -0.59, "atoms_around_the_adatom_A": "W 0.00 0.00 0.00; Ru -1.45 -0.84 -1.62; Ru 1.45 -0.84 -1.62; Ru 0.00 1.68 -1.62; Co 2.71 1.56 -1.74; Co -2.71 1.56 -1.74; Co 0.00 -3.13 -1.74; Ru 0.00 0.00 -3.77"}, "saddle of the hop": {"energy_over_the_lowest_site_eV": 0.72, "place": "0.2 Å from a bridge", "nearest_neighbours_A": "2 Ru at 2.25", "height_over_the_clean_slab's_outermost_atom_A": 1.68, "most_displaced_atom_of_the_slab": "Ru, by 0.19 Å", "adatom's_Bader_charge_e": 0.42, "adatom's_Hirshfeld_moment_muB_along_the_top_layer's": 0.03, "change_in_the_work_function_eV": -0.57, "adatom's_rough_share_of_the_motion_along_the_path": 0.91, "atoms_around_the_adatom_A": "W 0.00 0.00 0.00; Ru 1.54 0.23 -1.62; Ru -1.54 0.23 -1.62; Co 0.00 -2.05 -1.60; Ru 0.00 2.57 -1.60; Ru 2.72 -2.12 -1.67; Ru -2.72 -2.12 -1.67; Ru 0.00 1.00 -3.73; Co 2.72 2.58 -1.73; Co -2.72 2.58 -1.73; Ru -1.34 -1.32 -3.73; Ru 1.34 -1.32 -3.73"}, "other site 1": {"energy_over_the_lowest_site_eV": 0.031, "place": "0.2 Å from an hcp hollow (above an atom of the second layer)", "nearest_neighbours_A": "1 Co at 2.22, 2 Ru at 2.32", "height_over_the_clean_slab's_outermost_atom_A": 1.56, "most_displaced_atom_of_the_slab": "Co, by 0.20 Å", "adatom's_Bader_charge_e": 0.48, "adatom's_Hirshfeld_moment_muB_along_the_top_layer's": -0.01, "change_in_the_work_function_eV": -0.54, "atoms_around_the_adatom_A": "W 0.00 0.00 0.00; Co 1.35 -0.78 -1.58; Ru -1.63 -0.74 -1.48; Ru -0.18 1.79 -1.48; Ru -0.13 -3.01 -1.54; Ru 2.54 1.62 -1.54; Ru -0.16 0.09 -3.60; Ru -2.87 1.66 -1.55"}}, "clean_surface": {"work_function_eV": {"PBEsol": 5.07, "r²SCAN+rVV10": 4.99, "RPBE": 4.72}, "top_layer's_d_band_centre_from_the_Fermi_level_eV": {"PBEsol": {"Co": -1.23, "Ru": -1.48}}, "largest_Hirshfeld_moment_of_an_atom_muB": {"PBEsol": 1.03, "r²SCAN+rVV10": 1.84, "RPBE": 1.43}}, "free_atom": {"moment_muB": {"PBEsol": 6.0, "r²SCAN+rVV10": 6.0, "RPBE": 6.0}, "note": "Each is that method's lowest state, while the real atom has 4 unpaired electrons (by ASE's table)."}, "run_times": ["r²SCAN+rVV10 relaxation of a bulk metal in the DFT code (2 atoms): 12 s on 8 vCPUs (AMD EPYC).", "r²SCAN+rVV10 relaxation of a clean slab (64 atoms): 641 s on 16 vCPUs (AMD EPYC).", "PBEsol relaxation of a bulk metal in the DFT code (2 atoms): 8 s on 8 vCPUs (AMD EPYC).", "PBEsol relaxation of a clean slab, 2 runs (64 atoms): 39 to 568 s each on 16 vCPUs (AMD EPYC).", "search for sites and paths on the learned potential PET-OMat-S v1.0.0 (65 atoms): 187 s on 8 vCPUs (AMD EPYC).", "PBEsol single points that steer the search in the DFT code, 3 runs (65 atoms): 294 to 654 s each on 16 vCPUs (AMD EPYC 9755, Intel Xeon).", "search for sites and paths on the learned potential PET-OMat-S v1.0.0, corrected to the DFT points so far, 2 runs (65 atoms): 88 to 185 s each on 8 vCPUs (AMD EPYC).", "PBEsol points that settle a minimum, and its search for lower states, in the DFT code, 2 runs (65 atoms): 669 to 1,794 s each on 16 vCPUs (Intel Xeon, Intel Xeon 6975P-C).", "PBEsol points that settle a saddle, and its search for lower states, in the DFT code (65 atoms): 4,949 s on 16 vCPUs (Intel Xeon).", "PBEsol single point of a clean slab, with the search for lower states, in the DFT code (64 atoms): 400 s on 16 vCPUs (AMD EPYC).", "PBEsol states of a free atom in the DFT code (1 atoms): 13 s on 8 vCPUs (AMD EPYC).", "PBEsol single points for the adatom's vibrations in the DFT code, 2 runs (65 atoms): 695 to 1,788 s each on 16 vCPUs (Intel Xeon).", "r²SCAN+rVV10 single point of a clean slab, with the search for lower states, in the DFT code (64 atoms): 580 s on 16 vCPUs (AMD EPYC).", "r²SCAN+rVV10 states of a free atom in the DFT code (1 atoms): 32 s on 8 vCPUs (AMD EPYC).", "r²SCAN+rVV10 points that settle a minimum, and its search for lower states, in the DFT code, 2 runs (65 atoms): 1,005 to 1,657 s each on 16 vCPUs (AMD EPYC, AMD EPYC 9755).", "r²SCAN+rVV10 points that settle a saddle, and its search for lower states, in the DFT code (65 atoms): 1,327 s on 16 vCPUs (Intel Xeon).", "RPBE relaxation of a bulk metal in the DFT code (2 atoms): 8 s on 8 vCPUs (AMD EPYC).", "RPBE relaxation of a clean slab, 2 runs (64 atoms): 37 to 558 s each on 16 vCPUs (AMD EPYC).", "RPBE single point of a clean slab, with the search for lower states, in the DFT code (64 atoms): 478 s on 16 vCPUs (AMD EPYC).", "RPBE states of a free atom in the DFT code (1 atoms): 13 s on 8 vCPUs (AMD EPYC).", "RPBE points that settle a minimum, and its search for lower states, in the DFT code, 2 runs (65 atoms): 1,194 to 2,795 s each on 16 vCPUs (Intel Xeon).", "RPBE points that settle a saddle, and its search for lower states, in the DFT code (65 atoms): 1,425 s on 16 vCPUs (AMD EPYC)."]}